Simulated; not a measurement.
{"formula": "MgPt2", "space_group": "C2/m", "property": "Bader charges", "method": {"name": "r²SCAN, with Bader's analysis of the density", "program": "our DFT code", "known_error": "In our tests on over 100 crystals, our DFT code's and VASP's mean charges of an element differed by 0.01 e in the median, and by about 0.3 e at most, in perchlorates, where our DFT code's match a calculation with all the electrons."}, "notes": ["Sites are numbered by element in the order of the structure's list, and are given only where an element's atoms differ by 0.05 e or more.", "A Bader charge is not an oxidation state: in a salt it's usually smaller, and in an alloy it also counts how the atoms share the space.", "Our own script averages the atoms' charges, and gives any maximum of the density on a bond between two like atoms of a non-metal or metalloid to those atoms.", "Electrons between the atoms, as in an electride, count as an atom's unless the density has a maximum there.", "The values leave out spin–orbit coupling."], "values": {"mean_charges_e": {"Mg": 1.64, "Pt": -0.82}, "charges_of_unlike_sites_e": {"Pt1": -0.95, "Pt2": -0.59, "Pt3": -0.87}, "mean_basin_volumes_Å3": {"Mg": 5.1, "Pt": 20.5}}, "structure": {"cell": {"a": 8.733, "b": 3.994, "c": 5.523, "beta": 106.72}, "sites": [["Mg", "4i", 0.3438, 0, 0.1824], ["Pt", "2a", 0, 0, 0], ["Pt", "2c", 0, 0, 0.5], ["Pt", "4i", 0.3283, 0, 0.6729]], "relaxed_in": "r²SCAN", "starting_structure": "a calculated one from the Alexandria database"}, "ground_state": {"method": "r²SCAN", "program": "our DFT code", "energy_above_hull_meV_per_atom": 25, "magnetic_order": "none"}, "notes_on_the_results": {"notes": ["The remaining notes are on the crystal's structure and ground state.", "Another structure of this formula, one from Alexandria in space group I4_1/amd, lies 25 meV per atom below the crystal."]}, "run_times": {"this_property": ["Our DFT code, r²SCAN single point with Bader charges (6 atoms, 972 k-points): 28 s on 4 vCPUs (AMD EPYC)."]}}